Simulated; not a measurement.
{"formula": "HfZr2Sn2", "space_group": "P4/mbm", "property": "Bader charges", "method": {"name": "r²SCAN, with Bader's analysis of the density", "program": "our DFT code", "known_error": "In our tests on over 100 crystals, our DFT code's and VASP's mean charges of an element differed by 0.01 e in the median, and by about 0.3 e at most, in perchlorates, where our DFT code's match a calculation with all the electrons."}, "notes": ["A Bader charge is not an oxidation state: in a salt it's usually smaller, and in an alloy it also counts how the atoms share the space.", "Our own script averages the atoms' charges, and gives any maximum of the density on a bond between two like atoms of a non-metal or metalloid to those atoms.", "Electrons between the atoms, as in an electride, count as an atom's unless the density has a maximum there.", "The values leave out spin–orbit coupling."], "structure": {"cell": {"a": 7.61, "c": 3.893}, "sites": [["Hf", "2a", 0, 0, 0], ["Zr", "4h", 0.1669, 0.6669, 0.5], ["Sn", "4g", 0.3645, 0.8645, 0]], "relaxed_in": "r²SCAN", "starting_structure": "a calculated one from the Alexandria database"}, "values": {"mean_charges_e": {"Hf": 0.83, "Zr": 1.15, "Sn": -1.56}, "mean_basin_volumes_Å3": {"Hf": 21.1, "Zr": 17.5, "Sn": 28.3}}, "ground_state": {"method": "r²SCAN", "program": "our DFT code", "energy_above_hull_meV_per_atom": 63, "magnetic_order": "none"}, "run_times": {"this_property": ["Our DFT code, r²SCAN single point with Bader charges (10 atoms, 400 k-points): 32 s on 4 vCPUs (AMD EPYC)."]}}